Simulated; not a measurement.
{"formula": "Cs3SmF6", "space_group": "C2/m", "property": "band gap", "method": {"name": "HSE06, without phonons or spin–orbit coupling", "program": "our DFT code"}, "notes": ["Real 4f levels can lie within the gap, and absorb light below it.", "Coordinates of k are in the reciprocal axes of the conventional cell.", "The remaining notes are on the crystal's structure and ground state.", "Sm is calculated as trivalent, with its 4f electrons held in the core, so their moment and levels are left out. Its PAW file is pslibrary's, regenerated with an added f projector that was set by agreement with VASP.", "Sm's empty 4f level may really lie below the conduction band, and narrow the gap."], "values": {"band_gap_eV": 8.0, "gap_type": "indirect, but nearly direct", "valence_top_at": "zone-boundary point k = (0.5, 0.5, −0.5)", "conduction_bottom_at": "Γ", "least_direct_gap_eV": 8.02, "least_direct_gap_at": "Γ"}, "structure": {"cell": {"a": 11.932, "b": 6.926, "c": 7.148, "beta": 123.76}, "sites": [["Cs", "2a", 0, 0, 0], ["Cs", "4i", 0.2447, 0, 0.73], ["Sm", "2d", 0, 0.5, 0.5], ["F", "4i", 0.2916, 0, 0.1836], ["F", "8j", 0.0653, 0.2735, 0.3551]], "relaxed_in": "r²SCAN", "starting_structure": "a calculated one from the Open Quantum Materials Database"}, "ground_state": {"method": "r²SCAN", "program": "our DFT code", "energy_above_hull_meV_per_atom": 17, "band_gap_eV": 6.82, "magnetic_order_without_4f_moments": "none"}, "notes_on_the_results": {"on_the_method": {"known_error": "In our tests on 19 halides to which it gave over 6 eV, HSE06 was 2 eV narrower than the measured gap on average."}}, "run_times": {"this_property": ["Our DFT code, HSE06 single point with band energies (10 atoms, 3×3×3 k-mesh, bands at 6 k-points): 70 s on 16 vCPUs (Intel Xeon)."]}}